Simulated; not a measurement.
{"formula": "NbVCrRu", "space_group": "P4mm", "property": "Bader charges", "method": {"name": "r²SCAN, with Bader's analysis of the density", "program": "our DFT code", "known_error": "In our tests on over 100 crystals, our DFT code's and VASP's mean charges of an element differed by 0.01 e in the median, and by about 0.3 e at most, in perchlorates, where our DFT code's match a calculation with all the electrons."}, "notes": ["A Bader charge is not an oxidation state: in a salt it's usually smaller, and in an alloy it also counts how the atoms share the space.", "Our own script averages the atoms' charges, and gives any maximum of the density on a bond between two like atoms of a non-metal or metalloid to those atoms.", "Electrons between the atoms, as in an electride, count as an atom's unless the density has a maximum there.", "The remaining notes are on the crystal's structure and ground state.", "r²SCAN puts the magnetic metals Cr, Fe and Co too low in energy beside many of their compounds, so one that has been made can seem unstable, most of all where that element is among its competing phases."], "caution": "The crystal's structure or ground state is in some doubt; see the notes after the results.", "values": {"mean_charges_e": {"Nb": 0.74, "V": 0.79, "Cr": -0.3, "Ru": -1.23}, "mean_basin_volumes_Å3": {"Nb": 14.0, "V": 10.6, "Cr": 13.3, "Ru": 18.3}}, "structure": {"cell": {"a": 3.033, "c": 6.121}, "sites": [["Nb", "1a", 0, 0, 0], ["V", "1a", 0, 0, 0.4812], ["Cr", "1b", 0.5, 0.5, 0.2548], ["Ru", "1b", 0.5, 0.5, 0.7302]], "relaxed_in": "r²SCAN", "starting_structure": "a calculated one from the Alexandria database"}, "ground_state": {"method": "r²SCAN", "program": "our DFT code", "energy_above_hull_meV_per_atom": 78, "magnetic_order": "ferrimagnetic", "kind_of_order_is_decided_in_this_method": false}, "notes_on_the_results": {"notes": ["The remaining notes are on the crystal's structure and ground state.", "DFT often gives a metal weak moments that the real one lacks, so this one's may not be real."]}, "run_times": {"this_property": ["Our DFT code, r²SCAN single point with Bader charges (4 atoms, 3,872 k-points, spin-polarised): 5.2 min on 4 vCPUs (Intel Xeon)."]}}